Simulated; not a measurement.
{"formula": "Sr3LaCu2O8", "space_group": "Amm2", "property": "relaxed structure and formation energy", "method": {"name": "r²SCAN", "program": "dft", "known_error": "On oxides and halides in our tests, it missed measured formation enthalpies by 0.07 eV per atom and volumes by 1% on average. Its competing phases and elements may have used any of our builds. Put on one zero, their energies agreed within 0.13 meV per atom in nine of ten, but about one magnetic run in fifty ended in another state."}, "notes": ["A learned potential took the relaxation's first steps, and DFT finished it. No distortion of lower symmetry was looked for, except any that an order of spins or orbitals brings, so the crystal may be unstable against one.", "The hull is built from a list of measured and predicted phases of these elements, in the same method. Most of those were relaxed by a learned potential and then loosely by DFT, which in a few left the potential's cell as it was.", "In our tests the cohesive energies of 22 transition metals missed by 0.4 eV per atom on average, and a compound carries its elements' errors in proportion.", "The states at the Fermi level are averaged over about 0.1 eV.", "A label such as Sr1 counts that element's sites, in the structure's order.", "The formation energy is relative to fcc Sr (ferromagnetic in r²SCAN, unlike the real metal; the moments lower that metal by about 8 meV per Sr atom), double hcp La, fcc Cu and O₂ molecules.", "Our list of phases has no other structure of this formula, so none was compared."], "caution": "Some of these results are doubtful; see the notes after them.", "values": {"formation_energy_eV_per_atom": -2.267, "energy_above_hull_meV_per_atom": 11, "cohesive_energy_eV_per_atom": 5.11, "band_gap_eV": 0.0, "states_at_fermi_level_per_eV_per_atom": 0.17, "unenhanced_sommerfeld_coefficient_mJ_per_K2_per_mol_of_atoms": 0.4, "density_g_per_cm3": 5.99, "volume_Å3_per_atom": 13.01, "magnetic_order": "none", "dimensions_of_bonding": 3, "is_polar": true, "nearest_neighbours_Å": {"Cu–O": 1.92, "La–O": 2.4, "Sr–O": 2.46}, "neighbours": {"Sr1, Sr2 and Sr3": "9 O at 2.46 to 2.74 Å", "La": "9 O (1 at 2.40, 4 at 2.52 and 4 at 2.74 Å)", "Cu1 and Cu2": "6 O at 1.92 to 2.02 Å [CuO₆ octahedron]", "O1": "1 Cu at 1.92 Å and 5 Sr (1 at 2.47, 2 at 2.73 and 2 at 2.74 Å)", "O2 and O3": "1 Cu at 1.96 to 1.97 Å, 3 Sr at 2.46 to 2.73 Å and 2 La at 2.74 Å", "O4": "1 Cu at 2.02 Å, 1 La at 2.40 Å and 4 Sr at 2.74 Å", "O5": "2 Cu at 1.92 and 1.93 Å (177° apart), 1 La at 2.52 Å and 3 Sr (1 at 2.59, 1 at 2.60 and 1 at 2.61 Å)"}, "shortest_distances_of_other_pairs_Å": {"Sr–Cu": 3.2, "La–Cu": 3.22, "Sr–Sr": 3.43, "Sr–La": 3.44, "Cu–Cu": 3.85}, "lowest_mixture_of_other_formulas": [{"formula": "Sr4Cu2O7", "space_group": "P2_1/c", "share_of_atoms": 0.619, "formation_energy_eV_per_atom": -2.198, "structure_is_from": "the Materials Project"}, {"formula": "La2O2(O2)", "space_group": "C2/m", "share_of_atoms": 0.214, "formation_energy_eV_per_atom": -3.141, "structure_is_by_analogy": true}, {"formula": "SrCu2O4", "space_group": "I4_1/a", "share_of_atoms": 0.167, "formation_energy_eV_per_atom": -1.467, "structure_is_by_analogy": true}], "energy_above_that_mixture_meV_per_atom": 11}, "structure": {"cell": {"a": 5.446, "b": 5.45, "c": 12.276}, "sites": [["Sr", "2a", 0, 0, 0], ["Sr", "2a", 0, 0, 0.2795], ["Sr", "2b", 0.5, 0, 0.4963], ["La", "2b", 0.5, 0, 0.7763], ["Cu", "2a", 0, 0, 0.637], ["Cu", "2b", 0.5, 0, 0.1363], ["O", "2a", 0, 0, 0.4804], ["O", "2a", 0, 0, 0.7971], ["O", "2b", 0.5, 0, 0.296], ["O", "2b", 0.5, 0, 0.9719], ["O", "8f", 0.2543, 0.2465, 0.6405]], "relaxed_in": "r²SCAN", "before_relaxation": {"source": "a guess, made by putting other elements into another crystal's structure, and relaxing or resizing it with learned potentials", "space_group": "Amm2", "cell": {"a": 5.453, "b": 5.451, "c": 12.232}, "sites": [["Sr", "2a", 0, 0, 0], ["Sr", "2a", 0, 0, 0.2788], ["Sr", "2b", 0.5, 0, 0.4965], ["La", "2b", 0.5, 0, 0.7775], ["Cu", "2a", 0, 0, 0.6362], ["Cu", "2b", 0.5, 0, 0.1357], ["O", "2a", 0, 0, 0.4802], ["O", "2a", 0, 0, 0.796], ["O", "2b", 0.5, 0, 0.2953], ["O", "2b", 0.5, 0, 0.9729], ["O", "8f", 0.2543, 0.2463, 0.64]]}}, "notes_on_the_results": {"notes": ["Through its 9 O, Sr1 shares faces with 5 Sr and 4 Cu, edges with 2 Sr and 2 La, and corners with 4 Sr, 4 La and 1 Cu. Through its 9 O, Sr2 shares faces with 1 Sr, 4 La and 4 Cu, edges with 4 Sr, and corners with 8 Sr and 1 Cu. Through its 9 O, Sr3 shares faces with 4 Sr, 1 La and 4 Cu, edges with 2 Sr and 2 La, and corners with 8 Sr and 1 Cu. Through its 9 O, La shares faces with 5 Sr and 4 Cu, edges with 4 Sr, and corners with 4 Sr, 4 La and 1 Cu. Through its 6 O, Cu1 shares faces with 6 Sr and 2 La, and corners with 2 Sr and 4 Cu (Cu–O–Cu 177°). Through its 6 O, Cu2 shares faces with 6 Sr and 2 La, and corners with 1 Sr, 1 La and 4 Cu (Cu–O–Cu 177°).", "The relaxed crystal is itself among the listed phases, one built by analogy with a form of Sr₃LaMn₂O₈.", "Weak moments appear on a coarse mesh of k-points, but not on the finest.", "By the formula's charges, there are holes on its Cu or its anions, which r²SCAN may spread too far. So the real crystal may have moments or a gap, as most other salts with such holes do in our calculations."]}, "run_times": {"relaxation_and_ground_state": ["The learned potential PET-MAD, first guess at the structure, which DFT may not use (14 atoms): 14 s on 4 vCPUs (AMD EPYC).", "r²SCAN single point, 11 runs (14 atoms): from 18 s (144 k-points, light settings) to 44 s (192 k-points, spin-polarised, light settings) on 4 vCPUs (AMD EPYC), summing to 6.1 min.", "r²SCAN single point, 14 runs (spin-polarised): from 21 s (28 atoms, 80 k-points, light settings) to 46 s (28 atoms, 96 k-points, light settings) on 16 vCPUs (AMD EPYC), summing to 7.1 min.", "r²SCAN relaxation, 2 runs (14 atoms): 26 s (480 k-points, 5 steps) and 29 s (200 k-points, spin-polarised, 6 steps) on 16 vCPUs (AMD EPYC).", "r²SCAN single point with band energies (14 atoms, 256 k-points, bands at 211 k-points): 22 s on 16 vCPUs (AMD EPYC).", "Together these used 2.6 vCPU-hours."]}}